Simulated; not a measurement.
{"formula": "Ca3Mg3In2Ga", "space_group": "P-62m", "property": "relaxed structure and formation energy", "method": {"name": "r²SCAN", "program": "dft", "known_error": "On alloys and other crystals with few anions or none in our tests, it missed measured formation enthalpies by 0.05 eV per atom and volumes by 1.5% on average. Its competing phases and elements may have used one too. Put on one zero, their energies agreed within 0.13 meV per atom in nine of ten, but about one magnetic run in fifty ended in another state."}, "notes": ["A learned potential took the relaxation's first steps, and DFT finished it. No distortion of lower symmetry was looked for, except any that an order of spins or orbitals brings, so the crystal may be unstable against one.", "The hull is built from a list of measured and predicted phases of these elements, in the same method. Most of those were relaxed by a learned potential and then loosely by DFT, which in a few left the potential's cell as it was.", "The states at the Fermi level are averaged over about 0.1 eV.", "Our list of phases has no other structure of this formula, so none was compared."], "values": {"formation_energy_eV_per_atom": -0.412, "energy_above_hull_meV_per_atom": 0, "cohesive_energy_eV_per_atom": 2.52, "band_gap_eV": 0.0, "states_at_fermi_level_per_eV_per_atom": 0.61, "unenhanced_sommerfeld_coefficient_mJ_per_K2_per_mol_of_atoms": 1.44, "density_g_per_cm3": 3.45, "volume_Å3_per_atom": 26.32, "magnetic_order": "none", "dimensions_of_bonding": 3, "is_polar": false, "nearest_neighbours_Å": {"Mg–Ga": 2.86, "Mg–In": 3.11, "Ca–Ga": 3.22}, "neighbours": {"Ca": "1 Ga at 3.22 Å, 4 In at 3.24 Å and 6 Mg (4 at 3.54 and 2 at 3.58 Å)", "Mg": "2 Ga at 2.86 Å, 2 In at 3.11 Å, 2 Mg at 3.26 Å and 6 Ca (4 at 3.54 and 2 at 3.58 Å)", "In": "3 Mg at 3.11 Å and 6 Ca at 3.24 Å", "Ga": "6 Mg at 2.86 Å and 3 Ca at 3.22 Å"}, "lowest_mixture_of_other_formulas": [{"formula": "CaMgIn", "space_group": "P-62m", "share_of_atoms": 0.667, "formation_energy_eV_per_atom": -0.419, "structure_is_from": "OQMD"}, {"formula": "CaMgGa", "space_group": "P-62m", "share_of_atoms": 0.333, "formation_energy_eV_per_atom": -0.395, "structure_is_from": "Alexandria"}], "energy_above_that_mixture_meV_per_atom": -1}, "structure": {"cell": {"a": 7.953, "c": 4.324}, "sites": [["Ca", "3f", 0.4052, 0, 0], ["Mg", "3g", 0.7637, 0, 0.5], ["In", "2d", "1/3", "2/3", 0.5], ["Ga", "1a", 0, 0, 0]], "relaxed_in": "r²SCAN", "before_relaxation": {"source": "a calculated one from the Open Quantum Materials Database", "space_group": "P-62m", "cell": {"a": 7.943, "c": 4.37}, "sites": [["Ca", "3f", 0.4064, 0, 0], ["Mg", "3g", 0.7625, 0, 0.5], ["In", "2d", "1/3", "2/3", 0.5], ["Ga", "1a", 0, 0, 0]]}}, "notes_on_the_results": {"notes": ["The formation energy is relative to fcc Ca, hcp Mg, tetragonal In and α-Ga.", "The relaxed crystal is itself among the listed phases, one from OQMD.", "No lower state came from starting with parallel or opposed spins."]}, "run_times": {"relaxation_and_ground_state": ["The learned potential PET-MAD, first guess at the structure, which DFT may not use (9 atoms): 13 s on 4 vCPUs (Intel Xeon).", "r²SCAN single point, 7 runs (9 atoms): from 16 s (288 k-points, light settings) to 37 s (200 k-points, spin-polarised, light settings) on 4 vCPUs (AMD EPYC), summing to 2.9 min.", "r²SCAN single point, 3 runs (18 atoms, spin-polarised, light settings): from 12 s (100 k-points) to 29 s (144 k-points) on 16 vCPUs (AMD EPYC), summing to 54 s.", "r²SCAN relaxation (9 atoms, 225 k-points, 4 steps): 27 s on 4 vCPUs (AMD EPYC).", "r²SCAN single point with band energies (9 atoms, 225 k-points, bands at 116 k-points): 15 s on 16 vCPUs (AMD EPYC).", "Together these used 33 vCPU-minutes."]}}